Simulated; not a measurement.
{"formula": "Ba2CuFe2F14", "space_group": "C2/c", "property": "Bader charges", "method": {"name": "r²SCAN+U (U = 3 eV on Cu and 2.5 eV on Fe), with Bader's analysis of the density", "program": "our DFT code", "known_error": "In our tests on over 100 crystals, our DFT code's and VASP's mean charges of an element differed by 0.01 e in the median, and by about 0.3 e at most, in perchlorates, where our DFT code's match a calculation with all the electrons."}, "notes": ["Sites are numbered by element in the order of the structure's list, and are given only where an element's atoms differ by 0.05 e or more.", "A Bader charge is not an oxidation state: in a salt it's usually smaller, and in an alloy it also counts how the atoms share the space.", "Our own script averages the atoms' charges, and gives any maximum of the density on a bond between two like atoms of a non-metal or metalloid to those atoms.", "The remaining notes are on the crystal's structure and ground state.", "In our tests on five chlorides and bromides, the gap in r²SCAN with a U was up to 1.5 eV too narrow. We have tested no fluoride, whose gap may be several eV too narrow.", "r²SCAN+U can choose the wrong magnetic order, or give one to a crystal that really has none.", "Where Cu is beyond divalent, the gap and the moments can be false: r²SCAN with a U gave both to LaCuO₃, whose films are paramagnetic metals (Wang et al., arXiv:2504.07369, 2025)."], "caution": "The crystal's structure or ground state is in some doubt; see the notes after the results.", "values": {"mean_charges_e": {"Ba": 1.78, "Cu": 1.74, "Fe": 2.18, "F": -0.69}, "charges_of_unlike_sites_e": {"F1": -0.65, "F2": -0.69, "F3": -0.72, "F4": -0.66, "F5": -0.65, "F6": -0.75, "F7": -0.71}, "mean_basin_volumes_Å3": {"Ba": 24.0, "Cu": 7.2, "Fe": 6.8, "F": 14.1}}, "structure": {"cell": {"a": 13.958, "b": 5.135, "c": 15.172, "beta": 93.83}, "sites": [["Ba", "8f", 0.1812, 0.4915, 0.1244], ["Cu", "4a", 0, 0, 0], ["Fe", "8f", 0.1174, 0.506, 0.3749], ["F", "8f", 0.0054, 0.466, 0.667], ["F", "8f", 0.0771, 0.0396, 0.1038], ["F", "8f", 0.0692, 0.3106, 0.4797], ["F", "8f", 0.1001, 0.1904, 0.9444], ["F", "8f", 0.1444, 0.2122, 0.315], ["F", "8f", 0.1813, 0.3002, 0.7884], ["F", "8f", 0.2352, 0.5186, 0.9414]], "relaxed_in": "r²SCAN+U (U = 3 eV on Cu and 2.5 eV on Fe)", "starting_structure": "a calculated one from the Alexandria database"}, "ground_state": {"method": "r²SCAN+U", "program": "our DFT code", "energy_above_hull_meV_per_atom": 45, "magnetic_order": "ferrimagnetic", "kind_of_order_is_decided_in_this_method": false}, "notes_on_the_results": {"notes": ["The remaining notes are on the crystal's structure and ground state.", "The magnetic order is undecided, since the lowest states are too close to rank with confidence."]}, "run_times": {"this_property": ["Our DFT code, r²SCAN+U single point with Bader charges (38 atoms, 180 k-points, spin-polarised): 4.3 min on 16 vCPUs (Intel Xeon)."]}}